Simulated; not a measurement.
{"formula": "Sr3TeS2", "space_group": "Immm", "property": "point defect", "of": {"defect": "N on S's site"}, "method": {"name": "HSE06 supercell at one k-point, with the atoms held where r²SCAN+rVV10 left them after a search in PBEsol, and corrected for its size", "program": "VASP 6.6.1, with our DFT code for the band gap and the permittivities, and pydefect 0.10.1 for the correction"}, "notes": ["Charges from +1 to −1 were calculated, in a supercell of 48 atoms whose images lie 10.8 Å apart. There, at one mean-value k-point, away from Γ, VASP relaxed twelve defect structures with PBEsol, and then, with r²SCAN+rVV10, the best at each charge that the defect held. A relaxation stops, often at its first step in the second functional, once it is predicted to gain under 4 meV more in the first or 8 meV in the second, and that gain is counted. One that runs out of steps may have up to 50 meV left. The size correction (after Kumagai and Oba) uses a static permittivity of 10.6 to 14.2 by axis.", "Each charge's spin was chosen at a k-point that splits degenerate levels, and in PBEsol unless another came close there, so a higher one may be the true one. Only the nearest neighbours are listed, so longer bonds may be left out.", "The remaining notes are on the crystal's structure and ground state.", "The gap in r²SCAN+rVV10 is typically 20 to 30% too narrow, by our tests.", "With spin–orbit coupling a gap in r²SCAN+rVV10 is usually too narrow, so it needn't be nearer the real one than the gap without."], "caution": "Some of these results are doubtful; see the notes after them.", "structure": {"cell": {"a": 4.384, "b": 6.296, "c": 13.246}, "sites": [["Sr", "2a", 0, 0, 0], ["Sr", "4i", 0, 0, 0.3176], ["Te", "2d", 0.5, 0, 0.5], ["S", "4j", 0.5, 0, 0.165]], "relaxed_in": "r²SCAN+rVV10", "starting_structure": "a calculated one from the Alexandria database"}, "values": {"host_band_gap_eV": 2.65, "stable_charges": [1, 0, -1], "transition_levels": [{"charges": "+1/0", "above_valence_band_eV": 0.33, "below_conduction_band_eV": 2.32}, {"charges": "0/-1", "above_valence_band_eV": 1.14, "below_conduction_band_eV": 1.51}]}, "ground_state": {"method": "r²SCAN+rVV10", "program": "our DFT code", "energy_above_hull_meV_per_atom": 55, "magnetic_order": "none"}, "notes_on_the_results": {"notes": ["VASP then ran HSE06 on three of the defect's structures and on the perfect cell, with the atoms held. Those are the states that were stable in r²SCAN or might become so, and the hybrid hasn't tested any other charge. The valence-band top is the perfect cell's highest level, moved by r²SCAN's step from its k-point to the true top, and the gap of 2.6 eV is HSE06's by our DFT code. These values leave out spin–orbit coupling, which narrows the ground state's gap by 0.10 eV.", "As the Fermi level rises through the gap, the defect's charge goes from +1 to 0, then −1. (+1/0) lies 0.33 eV above the valence-band top and 2.32 eV below the conduction-band bottom. (0/−1) lies 1.14 eV above the valence-band top and 1.51 eV below the conduction-band bottom.", "Counting from the valence-band top, the study from r²SCAN+rVV10's energies, in the same gap, has (+1/0) at 0.19 eV; (0/−1) at 1.02 eV.", "At a charge of −1, it has 6 Sr at 2.68 to 3.18 Å, where S had 6 Sr at 2.98 to 3.16 Å. At a charge of 0, with one unpaired electron and 90% of the atoms' spin on one N, it has 5 Sr at 2.48 to 3.26 Å, where S had 6 Sr at 2.98 to 3.16 Å (of which 1 Sr is now 3.75 Å away), and lies 0.4 Å off the site. At a charge of +1, with two unpaired electrons and 92% of the atoms' spin on one N, it has 4 Sr at 2.79 to 3.20 Å, where S had 6 Sr at 2.98 to 3.16 Å (of which 2 Sr are now 3.46 Å away).", "HSE06 often makes so wide a gap too narrow, by a few tenths of an eV or, in the widest, by over 2 eV, so levels may lie further from one edge or both than is given, and one just inside the true gap may be missed."], "on_the_method": {"known_error": "Only two deep acceptors' levels were checked, which were 0.06 and 0.13 eV deeper than measured."}}, "run_times": {"this_property": ["Our DFT code, r²SCAN single point, 2 runs (6 atoms): 6 s (48 k-points) and 10 s (192 k-points) on 4 vCPUs (AMD EPYC).", "Our DFT code, r²SCAN single point with band energies, 3 runs (6 atoms): from 8 s (48 k-points, bands at 24 k-points) to 13 s (48 k-points, bands at 78 k-points) on 4 vCPUs, summing to 31 s.", "Our DFT code, HSE06 single point with band energies (6 atoms, 48 k-points, bands at 2 k-points): 45 s on 16 vCPUs (Intel Xeon).", "Our DFT code, r²SCAN DFPT Γ-point phonons, permittivity and Born charges with their ground state (6 atoms, 72 k-points, further k-points of its own for the field's response): 37 s on 16 vCPUs (Intel Xeon).", "pydefect, finite-size charge corrections, 12 runs: 1 to 3 s each on 4 vCPUs, summing to 24 s.", "Its runs, timed or not, include those on the perfect crystal, and the semilocal search for the defect's structures."]}}